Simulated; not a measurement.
{"formula": "C14H14O5", "space_group": "P-1", "property": "band gap", "method": {"name": "HSE06, without phonons or spin–orbit coupling, but for the values that name the coupling", "program": "dft", "known_error": ""}, "notes": ["Coordinates of k are in the reciprocal axes of the conventional cell."], "structure": {"cell": {"a": 6.847, "b": 9.345, "c": 9.947, "alpha": 64.51, "beta": 80.52, "gamma": 85.93}, "sites": [["C", "2i", -0.0055, 0.2563, 0.4876], ["C", "2i", 0.0577, 0.7348, 0.9166], ["C", "2i", 0.1134, 0.3917, 0.3569], ["C", "2i", 0.1245, 0.1122, 0.5605], ["C", "2i", 0.2196, 0.6391, 0.9159], ["C", "2i", 0.2628, 0.7851, 0.039], ["C", "2i", 0.2922, 0.4339, 0.4064], ["C", "2i", 0.3005, 0.8687, 0.1198], ["C", "2i", 0.3027, 0.1566, 0.6057], ["C", "2i", 0.3511, 0.6713, 0.9935], ["C", "2i", 0.3658, 0.2241, 0.8009], ["C", "2i", 0.4227, 0.2888, 0.4741], ["C", "2i", 0.4366, 0.986, 0.2573], ["C", "2i", 0.4539, 0.8698, 0.1929], ["H", "2i", 0.0191, 0.4959, 0.3105], ["H", "2i", 0.074, 0.7034, 0.4272], ["H", "2i", 0.0798, 0.2478, 0.1279], ["H", "2i", 0.0414, 0.0198, 0.6596], ["H", "2i", 0.1258, 0.7796, 0.5514], ["H", "2i", 0.1671, 0.3555, 0.2662], ["H", "2i", 0.1814, 0.0632, 0.4799], ["H", "2i", 0.1817, 0.9509, 0.1245], ["H", "2i", 0.2382, 0.5556, 0.8662], ["H", "2i", 0.2423, 0.4801, 0.4905], ["H", "2i", 0.38, 0.5265, 0.3109], ["H", "2i", 0.4506, 0.6819, 0.4882], ["H", "2i", 0.4956, 0.6225, 0.0145], ["H", "2i", 0.48, 0.2429, 0.3908], ["O", "2i", 0.0805, 0.8234, 0.9879], ["O", "2i", 0.2313, 0.2061, 0.7231], ["O", "2i", 0.3083, 0.0866, 0.2392], ["O", "2i", 0.324, 0.3108, 0.8638], ["O", "2i", 0.4208, 0.016, 0.6629]], "relaxed_in": "r²SCAN+rVV10", "starting_structure": "a measured one from the Crystallography Open Database"}, "values": {"band_gap_eV": 2.85, "gap_type": "direct", "valence_top_at": "zone-boundary point k = (0.5, 0, 0.5)", "conduction_bottom_at": "zone-boundary point k = (0.5, 0, 0.5)", "least_direct_gap_eV": 2.85, "band_gap_with_spin_orbit_eV": 2.85}, "ground_state": {"method": "r²SCAN+rVV10", "program": "dft", "energy_above_hull_meV_per_atom": 214, "band_gap_eV": 2.24, "magnetic_order": "none"}, "notes_on_the_results": {"notes": ["Spin–orbit coupling doesn't change the gap in r²SCAN on this structure, and so is taken not to change HSE06's.", "The remaining notes are on the crystal's structure and ground state.", "Its volume ends 8% smaller than in the measured structure from which it began. The calculation leaves out thermal and zero-point expansion."]}, "run_times": {"this_property": ["HSE06 single point with band energies (66 atoms, 24 k-points, bands at 5 k-points): 88 s on 32 vCPUs (Intel Xeon).", "r²SCAN single point, 2 runs (66 atoms): 12 s (24 k-points) and 13 s (80 k-points) on 16 vCPUs.", "r²SCAN single point with band energies, 3 runs (66 atoms, 24 k-points): from 12 s (bands at 76 k-points) to 23 s (bands at 46 k-points) on 16 vCPUs, summing to 48 s.", "r²SCAN+SOC single point with band energies (66 atoms, 24 k-points, with a search for the band edges over many further k-points): 25 s on 16 vCPUs (AMD EPYC).", "Together these used 73 vCPU-minutes.", "Of these, the runs added for a study of the band edges with spin–orbit coupling (methods run: r²SCAN, r²SCAN+SOC) used 26 vCPU-minutes.", "A calculation may also rest on runs that weren't added for it."]}}